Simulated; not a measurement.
{"formula": "Mg6NiPd5", "space_group": "Cmmm", "property": "relaxed structure and formation energy", "method": {"name": "r²SCAN", "program": "dft", "known_error": "On alloys and other crystals with few anions or none in our tests, it missed measured formation enthalpies by 0.05 eV per atom and volumes by 1.5% on average. Its competing phases and elements may have used any of our builds. Put on one zero, their energies agreed within 0.13 meV per atom in nine of ten, but about one magnetic run in fifty ended in another state."}, "notes": ["A learned potential took the relaxation's first steps, and DFT finished it. No distortion of lower symmetry was looked for, except any that an order of spins or orbitals brings, so the crystal may be unstable against one.", "The hull is built from a list of measured and predicted phases of these elements, in the same method. Most of those were relaxed by a learned potential and then loosely by DFT, which in a few left the potential's cell as it was.", "In our tests the cohesive energies of 22 transition metals missed by 0.4 eV per atom on average, and a compound carries its elements' errors in proportion.", "The states at the Fermi level are averaged over about 0.1 eV.", "A label such as Mg1 counts that element's sites, in the structure's order.", "The formation energy is relative to hcp Mg, ferromagnetic fcc Ni and fcc Pd (ferromagnetic in r²SCAN, unlike the real metal; the moments lower that metal by about 10 meV per Pd atom).", "Our list of phases has no other structure of this formula, so none was compared."], "structure": {"cell": {"a": 4.293, "b": 12.883, "c": 6.671}, "sites": [["Mg", "4k", 0, 0, 0.2463], ["Mg", "8n", 0, 0.3349, 0.2472], ["Ni", "2b", 0.5, 0, 0], ["Pd", "2c", 0.5, 0, 0.5], ["Pd", "4i", 0, 0.1646, 0], ["Pd", "4j", 0, 0.1672, 0.5]], "relaxed_in": "r²SCAN", "before_relaxation": {"source": "a calculated one from the Alexandria database", "space_group": "Cmmm", "cell": {"a": 4.404, "b": 13.18, "c": 6.56}, "sites": [["Mg", "4k", 0, 0, 0.246], ["Mg", "8n", 0, 0.3349, 0.2471], ["Ni", "2b", 0.5, 0, 0], ["Pd", "2c", 0.5, 0, 0.5], ["Pd", "4i", 0, 0.165, 0], ["Pd", "4j", 0, 0.1671, 0.5]]}}, "values": {"formation_energy_eV_per_atom": -0.608, "energy_above_hull_meV_per_atom": 17, "cohesive_energy_eV_per_atom": 3.56, "band_gap_eV": 0.0, "states_at_fermi_level_per_eV_per_atom": 0.33, "unenhanced_sommerfeld_coefficient_mJ_per_K2_per_mol_of_atoms": 0.78, "density_g_per_cm3": 6.63, "volume_Å3_per_atom": 15.37, "magnetic_order": "none", "dimensions_of_bonding": 3, "is_polar": false, "nearest_neighbours_Å": {"Mg–Pd": 2.68, "Mg–Ni": 2.69}, "neighbours": {"Mg1": "6 Pd (2 at 2.68, 2 at 2.73 and 2 at 2.74 Å), 2 Ni at 2.70 Å and 4 Mg at 3.02 Å", "Mg2": "1 Ni at 2.69 Å, 7 Pd (3 at 2.71, 2 at 2.73 and 2 at 2.74 Å) and 4 Mg (2 at 3.02 and 2 at 3.06 Å)", "Ni": "8 Mg (4 at 2.69 and 4 at 2.70 Å) and 4 Pd at 3.02 Å", "Pd1": "8 Mg (4 at 2.71 and 4 at 2.73 Å) and 4 Pd at 3.04 Å", "Pd2": "8 Mg (2 at 2.68, 4 at 2.71 and 2 at 2.74 Å), 2 Ni at 3.02 Å and 2 Pd at 3.07 Å", "Pd3": "8 Mg (4 at 2.73 and 4 at 2.74 Å) and 4 Pd (2 at 3.03 and 2 at 3.04 Å)"}, "lowest_mixture_of_other_formulas": [{"formula": "MgPd", "space_group": "Pm-3m", "share_of_atoms": 0.75, "formation_energy_eV_per_atom": -0.717, "structure_is_from": "the Materials Project"}, {"formula": "MgNi2", "space_group": "P6_3/mmc", "share_of_atoms": 0.125, "formation_energy_eV_per_atom": -0.167, "structure_is_from": "the Materials Project"}, {"formula": "Mg2Pd", "space_group": "Fd-3m", "share_of_atoms": 0.125, "formation_energy_eV_per_atom": -0.528, "structure_is_from": "the Materials Project"}], "energy_above_that_mixture_meV_per_atom": 17}, "notes_on_the_results": {"notes": ["The relaxed crystal is itself among the listed phases, one from Alexandria.", "No lower state came from starting with parallel or opposed spins."]}, "run_times": {"relaxation_and_ground_state": ["The learned potential PET-OMat, first guess at the structure, which DFT may not use (12 atoms): 9 s on 4 vCPUs (AMD EPYC).", "r²SCAN single point, 6 runs (12 atoms): from 12 s (192 k-points, light settings) to 34 s (48 k-points, spin-polarised) on 4 vCPUs (AMD EPYC), summing to 2.3 min.", "r²SCAN single point, 4 runs (24 atoms, 96 k-points, spin-polarised, light settings): 17 to 25 s each on 16 vCPUs (AMD EPYC), summing to 85 s.", "r²SCAN relaxation, 2 runs (12 atoms): 13 s (192 k-points, 8 steps) and 19 s (480 k-points, 6 steps) on 16 vCPUs (AMD EPYC).", "r²SCAN single point with band energies (12 atoms, 216 k-points, bands at 214 k-points): 12 s on 16 vCPUs (AMD EPYC).", "Together these used 44 vCPU-minutes."]}}